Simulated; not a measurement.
{"material": "P6/mmm MgB₂(10-11) on P4/nmm Ta₂Se(001)", "family": "joints between two conductors", "design": {"substrate": "Ta2Se", "film": "MgB2", "fit": 1}, "method": "One abrupt interface between two stoichiometric slabs in vacuum, at 0 K, with the film strained to the substrate. Indices are on the axes of each space group's standard setting. Each crystal was relaxed beforehand in r²SCAN+rVV10 in VASP. The learned potential PET-MAD ranked its faces and endings, and with D3 chose the arrangement, and but for magnetic metals and some other magnets set the film's thinning and inner displacements and each slab's far face, which DFT holds as they are. r²SCAN+rVV10 in our DFT code (PAW, 480 eV, dipole correction) relaxed up to 6 Å on each side of the interface, and the same atoms of each slab alone, for up to three pairs of endings. The values are those of the pair with the highest work of separation less the cost of its two cuts, which is the potential's less what the bare slabs gain in DFT.", "check_against_measurements": {"summary": "The works were compared with published values for 30 pairs. The 6 pairs of solid elements, whose values rest on estimated surface energies, were 0.27 J/m² off (root mean square), but the 24 of a metal on a carbide, nitride or boride, mostly measured as liquid drops and then raised by 28% (the median by which the solid metals' calculated surface energies exceed their liquids' measured surface tensions), were 1.3 J/m² too high on average, and their differences hardly beat predicting none (1.15 against 1.26 J/m²). The work functions of 41 faces, nearly all of elements, were 0.31 eV off, and 0.11 eV too low on average. Works between other compounds, and the distance, are unchecked. About a fifth of the library was added after this comparison: most of its magnets, ordered alloys and semimetals, every crystal of over 24 atoms, and those with Pr, Nd or a noble gas.", "properties": {"work of separation": {"bar": "missed, with an error in a change of 1.18 J/m², against a bar of 0.45 and 1.44 for predicting no change", "least_change_taken_as_resolved": "1.45 J/m²"}, "contact potential": {"bar": "missed, with an error in a change of 0.41 eV, against a bar of 0.30 and 0.82 for predicting no change", "least_change_taken_as_resolved": "0.45 eV"}}}, "warnings": ["Nothing tests how far the two crystals would react in time, or whether this interface could be grown. Other faces, endings or oxygen contents can give very different values."], "substrate": {"formula": "Ta2Se", "space_group": "P4/nmm", "lattice_lengths_A": [3.366, 3.366, 9.98], "face": "(001)", "cells_in_the_ending": 1, "outer_planes_before_relaxing": "Se, Ta at 1.2 Å, Ta at 2.8 Å", "on_the_relaxed_bare_face": "each element's outermost atom lies at a depth of 0.0 Å for Se and 1.2 Å for Ta", "bare_work_function_eV": 3.75}, "film": {"formula": "MgB2", "space_group": "P6/mmm", "lattice_lengths_A": [3.068, 3.068, 3.491], "face": "(10-11)", "cells_in_the_ending": 1, "outer_planes_before_relaxing": "B, Mg at 0.4 Å, B at 0.7 Å, B at 2.1 Å", "on_the_relaxed_bare_face": "each element's outermost atom lies at a depth of 0.0 Å for B and 0.2 Å for Mg", "note": "The lattice lengths are the unstrained crystal's, and the bare levels the strained film's.", "bare_work_function_eV": 3.56}, "fit": "5 cells of MgB₂(10-11) on 6 of Ta₂Se(001), with [2-1-1-3] along [110], in 68.0 Å² and 162 atoms; the film is strained by +2.9% and −1.8% in the plane and −0.8% along its normal", "values": {"work_of_separation_J_per_m2": 0.69, "shortest_distance_across_A": 2.35, "contact_potential_eV": -0.18}, "standard_errors": {}, "definitions": {"work_of_separation_J_per_m2": "The energy to part the interface into two relaxed slabs, with the film still strained.", "shortest_distance_across_A": "The shortest distance between an atom of the substrate and one of the film.", "contact_potential_eV": "The film's work function less the substrate's, on the bare faces that join."}, "search": ["the learned potential PET-MAD, with D3's dispersion, relaxed 32 placings, and has a work of separation of 0.97 J/m² for this one", "Ta₂Se ends, before relaxing and in one cell of its face, in Se, Ta at 1.2 Å, Ta at 2.8 Å", "MgB₂ ends, before relaxing and in one cell of its face, in B, Mg at 0.4 Å, B at 0.7 Å, B at 2.1 Å"], "other_endings": [], "bonding": "shortest distance across 2.35 Å (B–Se, the film's atom first); contacts within 1.17 times their covalent radii and 0.7 Å of both atoms' shortest: B–Se 1.5 per nm² at 2.35 Å, Mg–Se 5.9 per nm² at 2.82–2.94 Å", "structure": {"cell_A": [[3.366, 3.366, 0.0], [-10.099, 10.099, 0.0], [0.0, 0.0, 44.8]], "symbols": "Se Ta Ta Ta Ta Se Se Ta Ta Ta Ta Se Se Ta Ta Ta Ta Se Se Ta Ta Ta Ta Se Se Ta Ta Ta Ta Se Se Ta Ta Ta Ta Se Se Ta Ta Ta Ta Se Se Ta Ta Ta Ta Se Se Ta Ta Ta Ta Se Se Ta Ta Ta Ta Se Se Ta Ta Ta Ta Se Se Ta Ta Ta Ta Se B Mg B B Mg B B Mg B B Mg B B Mg B B Mg B B Mg B B Mg B B Mg B B Mg B B Mg B B Mg B B Mg B B Mg B B Mg B B Mg B B Mg B B Mg B B Mg B B Mg B B Mg B B Mg B B Mg B B Mg B B Mg B B Mg B B Mg B B Mg B B Mg B B Mg B", "substrate_atoms": 72, "positions_from_the_learned_potential_A": [[-6.74, 8.42, 7.21], [-5.05, 6.73, 8.42], [-6.73, 8.42, 10.02], [-5.05, 6.73, 11.54], [-6.73, 8.42, 13.17], [-5.05, 6.73, 14.38], [-6.73, 8.42, 17.16], [-5.05, 6.73, 18.37], [-6.73, 8.42, 20.0], [-5.06, 6.74, 21.54], [-6.76, 8.42, 23.21], [-5.03, 6.68, 24.46], [-6.74, 11.78, 7.21], [-5.05, 10.1, 8.42], [-6.73, 11.78, 10.02], [-5.05, 10.1, 11.54], [-6.73, 11.78, 13.17], [-5.05, 10.1, 14.38], [-6.73, 11.78, 17.16], [-5.05, 10.1, 18.37], [-6.73, 11.78, 20.0], [-5.05, 10.09, 21.53], [-6.72, 11.82, 23.13], [-5.07, 10.1, 24.35], [-3.37, 5.05, 7.21], [-1.69, 3.36, 8.42], [-3.37, 5.05, 10.02], [-1.68, 3.37, 11.54], [-3.37, 5.05, 13.17], [-1.68, 3.37, 14.38], [-3.37, 5.05, 17.16], [-1.68, 3.37, 18.37], [-3.37, 5.05, 20.0], [-1.7, 3.36, 21.48], [-3.38, 5.06, 23.15], [-1.7, 3.35, 24.28], [-3.37, 8.42, 7.21], [-1.69, 6.73, 8.42], [-3.37, 8.42, 10.02], [-1.68, 6.73, 11.54], [-3.37, 8.42, 13.17], [-1.68, 6.73, 14.38], [-3.37, 8.42, 17.16], [-1.68, 6.73, 18.37], [-3.37, 8.42, 20.0], [-1.69, 6.74, 21.5], [-3.34, 8.39, 23.19], [-1.6, 6.67, 24.4], [-0.0, 1.69, 7.21], [-8.42, 10.1, 8.42], [0.0, 1.68, 10.02], [-8.42, 10.1, 11.54], [-0.0, 1.68, 13.17], [-8.42, 10.1, 14.38], [-0.0, 1.68, 17.16], [-8.42, 10.1, 18.37], [-0.0, 1.68, 20.0], [-8.4, 10.1, 21.5], [0.0, 1.69, 23.08], [-8.43, 10.2, 24.35], [-0.0, 5.05, 7.21], [1.68, 3.36, 8.42], [0.0, 5.05, 10.02], [1.68, 3.37, 11.54], [0.0, 5.05, 13.17], [1.68, 3.37, 14.38], [0.0, 5.05, 17.16], [1.68, 3.37, 18.37], [0.0, 5.05, 20.0], [1.7, 3.36, 21.49], [-0.02, 5.04, 23.07], [1.66, 3.41, 24.34], [-8.29, 11.17, 37.59], [-0.7, 1.5, 37.46], [1.55, 2.62, 37.23], [2.55, 3.12, 35.69], [-8.69, 10.97, 35.26], [-1.05, 1.32, 35.01], [-0.07, 1.81, 33.6], [2.21, 2.95, 33.23], [-8.99, 10.81, 32.91], [-8.01, 11.3, 31.51], [-0.36, 1.67, 31.17], [1.91, 2.8, 30.82], [2.9, 3.29, 29.41], [-8.3, 11.15, 29.14], [-0.68, 1.5, 28.71], [0.29, 1.97, 27.2], [2.54, 3.08, 27.0], [-8.74, 10.89, 26.74], [0.46, 3.76, 37.59], [-2.05, 4.19, 37.46], [0.2, 5.32, 37.23], [-2.16, 2.45, 35.69], [0.06, 3.56, 35.26], [-2.4, 4.01, 35.01], [-1.42, 4.5, 33.6], [0.86, 5.64, 33.23], [-0.24, 3.41, 32.91], [0.74, 3.9, 31.51], [-1.7, 4.36, 31.17], [0.57, 5.5, 30.81], [-1.8, 2.63, 29.4], [0.47, 3.76, 29.16], [-2.0, 4.21, 28.71], [-1.04, 4.71, 27.22], [-2.19, 2.45, 26.96], [-0.0, 3.52, 26.83], [-0.89, 6.46, 37.59], [-3.4, 6.88, 37.46], [-4.51, 4.64, 37.23], [-3.51, 5.14, 35.69], [-1.29, 6.25, 35.26], [-3.75, 6.7, 35.01], [-2.76, 7.2, 33.6], [-3.85, 4.97, 33.23], [-1.59, 6.1, 32.91], [-0.61, 6.59, 31.51], [-3.05, 7.05, 31.18], [-4.14, 4.82, 30.82], [-3.14, 5.32, 29.41], [-0.9, 6.45, 29.12], [-3.37, 6.91, 28.75], [-2.42, 7.38, 27.29], [-3.52, 5.15, 27.01], [-1.38, 6.25, 26.67], [-5.6, 5.78, 37.59], [-4.74, 9.58, 37.46], [-5.86, 7.34, 37.23], [-4.85, 7.83, 35.69], [-2.63, 8.95, 35.26], [-5.09, 9.4, 35.01], [-4.11, 9.89, 33.6], [-5.2, 7.66, 33.23], [-2.93, 8.79, 32.91], [-5.32, 5.92, 31.51], [-4.4, 9.75, 31.19], [-5.49, 7.52, 30.83], [-4.5, 8.01, 29.45], [-5.6, 5.79, 29.17], [-4.71, 9.59, 28.77], [-3.72, 10.1, 27.31], [-4.9, 7.87, 27.01], [-2.73, 8.9, 26.85], [-6.95, 8.48, 37.59], [-6.09, 12.27, 37.46], [-7.2, 10.03, 37.23], [-6.2, 10.53, 35.69], [-7.35, 8.27, 35.26], [-6.44, 12.09, 35.01], [-8.82, 9.22, 33.6], [-6.54, 10.36, 33.23], [-7.65, 8.12, 32.91], [-6.67, 8.61, 31.51], [-5.75, 12.44, 31.19], [-6.84, 10.21, 30.83], [-5.85, 10.7, 29.44], [-6.95, 8.47, 29.17], [-6.06, 12.27, 28.76], [-8.45, 9.37, 27.32], [-6.18, 10.51, 26.99], [-7.34, 8.27, 26.84]], "relaxed_positions_A": [[-6.74, 8.42, 7.21], [-5.05, 6.73, 8.42], [-6.73, 8.42, 10.02], [-5.05, 6.73, 11.54], [-6.73, 8.42, 13.17], [-5.05, 6.73, 14.38], [-6.73, 8.42, 17.16], [-5.05, 6.73, 18.37], [-6.73, 8.42, 20.0], [-5.04, 6.73, 21.54], [-6.72, 8.41, 23.2], [-5.02, 6.69, 24.46], [-6.74, 11.78, 7.21], [-5.05, 10.1, 8.42], [-6.73, 11.78, 10.02], [-5.05, 10.1, 11.54], [-6.73, 11.78, 13.17], [-5.05, 10.1, 14.38], [-6.73, 11.78, 17.16], [-5.05, 10.1, 18.37], [-6.73, 11.78, 20.0], [-5.04, 10.1, 21.53], [-6.72, 11.79, 23.15], [-5.03, 10.1, 24.35], [-3.37, 5.05, 7.21], [-1.69, 3.36, 8.42], [-3.37, 5.05, 10.02], [-1.68, 3.37, 11.54], [-3.37, 5.05, 13.17], [-1.68, 3.37, 14.38], [-3.37, 5.05, 17.16], [-1.68, 3.37, 18.37], [-3.37, 5.05, 20.0], [-1.69, 3.36, 21.5], [-3.37, 5.04, 23.17], [-1.72, 3.35, 24.33], [-3.37, 8.42, 7.21], [-1.69, 6.73, 8.42], [-3.37, 8.42, 10.02], [-1.68, 6.73, 11.54], [-3.37, 8.42, 13.17], [-1.68, 6.73, 14.38], [-3.37, 8.42, 17.16], [-1.68, 6.73, 18.37], [-3.37, 8.42, 20.0], [-1.69, 6.73, 21.51], [-3.31, 8.39, 23.19], [-1.6, 6.67, 24.46], [-0.0, 1.69, 7.21], [-8.42, 10.1, 8.42], [0.0, 1.68, 10.02], [-8.42, 10.1, 11.54], [0.0, 1.68, 13.17], [-8.42, 10.1, 14.38], [0.0, 1.68, 17.16], [-8.42, 10.1, 18.37], [0.0, 1.68, 20.0], [-8.41, 10.1, 21.51], [0.0, 1.69, 23.11], [-8.43, 10.12, 24.34], [-0.0, 5.05, 7.21], [1.68, 3.36, 8.42], [0.0, 5.05, 10.02], [1.68, 3.37, 11.54], [0.0, 5.05, 13.17], [1.68, 3.37, 14.38], [0.0, 5.05, 17.16], [1.68, 3.37, 18.37], [0.0, 5.05, 20.0], [1.69, 3.36, 21.5], [-0.03, 5.04, 23.11], [1.68, 3.38, 24.36], [-8.3, 11.19, 37.72], [-0.71, 1.52, 37.59], [1.54, 2.64, 37.36], [2.55, 3.14, 35.82], [-8.7, 10.99, 35.39], [-1.06, 1.34, 35.14], [-0.08, 1.83, 33.73], [2.2, 2.97, 33.36], [-9.0, 10.83, 33.04], [-8.02, 11.32, 31.64], [-0.36, 1.69, 31.28], [1.91, 2.82, 30.92], [2.89, 3.32, 29.51], [-8.3, 11.18, 29.23], [-0.71, 1.52, 28.83], [0.28, 2.01, 27.3], [2.55, 3.11, 27.04], [-8.74, 10.96, 26.89], [0.45, 3.78, 37.72], [-2.06, 4.21, 37.59], [0.2, 5.34, 37.36], [-2.17, 2.47, 35.82], [0.05, 3.58, 35.39], [-2.41, 4.03, 35.14], [-1.43, 4.52, 33.73], [0.86, 5.67, 33.36], [-0.25, 3.43, 33.04], [0.73, 3.92, 31.64], [-1.71, 4.38, 31.28], [0.56, 5.52, 30.92], [-1.82, 2.64, 29.5], [0.45, 3.78, 29.24], [-2.04, 4.21, 28.82], [-1.07, 4.73, 27.28], [-2.21, 2.47, 27.03], [-0.04, 3.54, 26.93], [-0.89, 6.48, 37.72], [-3.41, 6.9, 37.59], [-4.52, 4.66, 37.36], [-3.51, 5.16, 35.82], [-1.29, 6.27, 35.39], [-3.75, 6.72, 35.14], [-2.77, 7.22, 33.73], [-3.86, 4.99, 33.36], [-1.59, 6.12, 33.04], [-0.61, 6.61, 31.64], [-3.06, 7.07, 31.28], [-4.15, 4.84, 30.91], [-3.17, 5.33, 29.49], [-0.92, 6.46, 29.19], [-3.41, 6.91, 28.83], [-2.46, 7.39, 27.35], [-3.54, 5.15, 27.02], [-1.38, 6.28, 26.77], [-5.61, 5.8, 37.72], [-4.75, 9.6, 37.59], [-5.86, 7.36, 37.36], [-4.86, 7.86, 35.82], [-2.64, 8.97, 35.39], [-5.1, 9.42, 35.14], [-4.12, 9.91, 33.73], [-5.2, 7.69, 33.36], [-2.94, 8.81, 33.04], [-5.33, 5.94, 31.64], [-4.4, 9.77, 31.29], [-5.5, 7.54, 30.93], [-4.53, 8.02, 29.53], [-5.62, 5.79, 29.23], [-4.73, 9.59, 28.85], [-3.75, 10.12, 27.35], [-4.94, 7.86, 27.02], [-2.8, 8.9, 26.91], [-6.95, 8.5, 37.72], [-6.1, 12.29, 37.59], [-7.21, 10.05, 37.36], [-6.21, 10.55, 35.82], [-7.35, 8.29, 35.39], [-6.45, 12.11, 35.14], [-8.83, 9.24, 33.73], [-6.55, 10.38, 33.36], [-7.65, 8.14, 33.04], [-6.67, 8.63, 31.64], [-5.75, 12.46, 31.29], [-6.83, 10.23, 30.92], [-5.85, 10.72, 29.52], [-6.96, 8.49, 29.23], [-6.07, 12.29, 28.84], [-8.45, 9.42, 27.36], [-6.21, 10.55, 27.0], [-7.35, 8.29, 26.87]], "largest_force_eV_per_A": 0.048}, "run_times": ["structure search with the learned potential PET-MAD and D3 (162 atoms): 701 s on 16 vCPUs (AMD EPYC).", "r²SCAN+rVV10 relaxation of a slab in our DFT code, 3 runs (72 to 162 atoms): 69 to 856 s each on 16 vCPUs (AMD EPYC).", "r²SCAN+rVV10 single point of a slab in our DFT code, 3 runs (72 to 162 atoms): 45 to 332 s each on 16 vCPUs (AMD EPYC)."]}